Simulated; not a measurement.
{"formula": "RbCeHgSe3", "space_group": "Cmcm", "property": "electric field gradients and quadrupole couplings", "method": {"name": "r²SCAN+rVV10", "program": "dft", "known_error": "These runs use the DFT code's usual PAW data, as the ground state did."}, "notes": ["The gradients are for atoms at rest. Vzz is the tensor's principal value of largest size. A coupling is the size of eQVzz/h, for the isotope's tabulated quadrupole moment Q (Stone, IAEA, INDC(NDS)-0833, 2021). A site's number counts its element's sites in the structure's order.", "Spin–orbit coupling is left out, which can move the gradients at and beside Ce and Hg. In our tests it moved some heavy elements' by next to nothing, and Bi's in Bi₂Se₃ by over half.", "We haven't compared a gradient at Hg with measurement, so the known error doesn't cover it.", "The gradients are those of the magnetic state, whose order, uneven filling of the orbitals or slight distortion can give a site a gradient or an asymmetry that the structure's symmetry forbids. Where it makes a site's atoms differ, the largest is given. An NQR line leaves out the hyperfine field of that order, which would split it.", "The remaining notes are on the crystal's structure and ground state.", "r²SCAN leaves the 4f electron of trivalent Ce at the Fermi level, which can make an insulator a metal. A partly filled 4f shell has several states in r²SCAN, and a calculation can end in one that is up to 0.1 eV per atom above the lowest.", "Beside the open 4f shell of trivalent Ce, Eu or Yb, the gap in r²SCAN+rVV10 usually opens at the 4f levels, and was 4 to 8 times too narrow in our tests on five oxides.", "r²SCAN+rVV10 can choose the wrong magnetic order, or give one to a crystal that really has none."], "caution": "The crystal's structure or ground state is in some doubt; see the notes after the results.", "values": {"sites": {"Rb": {"Vzz_1e21_V_per_m2": -0.46, "asymmetry": 0.65, "isotope": "87Rb", "quadrupole_coupling_size_MHz": 1.5, "highest_NQR_line_MHz": 0.8}, "Ce": {"Vzz_1e21_V_per_m2": null}, "Hg": {"Vzz_1e21_V_per_m2": -19.3, "asymmetry": 0.26, "Vzz_axis": "along c", "isotope": "201Hg", "quadrupole_coupling_size_MHz": 181, "highest_NQR_line_MHz": 91.5}, "Se1": {"Vzz_1e21_V_per_m2": -16.4, "asymmetry": 0.78}, "Se2": {"Vzz_1e21_V_per_m2": 27.7, "asymmetry": 0.01}}}, "structure": {"cell": {"a": 4.37, "b": 14.964, "c": 11.31}, "sites": [["Rb", "4c", 0, 0.2542, 0.25], ["Ce", "4a", 0, 0, 0], ["Hg", "4c", 0, 0.5437, 0.25], ["Se", "4c", 0, 0.9314, 0.25], ["Se", "8f", 0, 0.3681, 0.5513]], "relaxed_in": "r²SCAN+rVV10", "starting_structure": "a calculated one, made by putting other elements into a structure from the Materials Project or the Crystallography Open Database and relaxing it with the learned potential PET-OMat"}, "ground_state": {"method": "r²SCAN+rVV10", "program": "dft", "energy_above_hull_meV_per_atom": 0, "magnetic_order": "antiferromagnetic", "kind_of_order_is_decided_in_this_method": false}, "notes_on_the_results": {"notes": ["In 10²¹ V/m², Vzz comes out as +4.53 (asymmetry 0.52) at Ce. That isn't given as a value, since the f shell may be partly filled, and this calculation can't be relied on for which of its orbitals are filled.", "The remaining notes are on the crystal's structure and ground state.", "The magnetic order is undecided, since the lowest states are too close to rank with confidence."]}, "run_times": {"this_property": ["r²SCAN+rVV10 single point with electric field gradients, with its SCF unconverged, 2 runs (12 atoms, 120 k-points, spin-polarised): 6.9 to 14 min each on 4 vCPUs (Intel Xeon).", "r²SCAN+rVV10 search for the lowest filling of the orbitals with electric field gradients (12 atoms, 120 k-points, spin-polarised): 16 min on 4 vCPUs (Intel Xeon).", "Together these used 2.4 vCPU-hours."]}}